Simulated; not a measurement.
{"stack_from_the_bottom_up": "Si-terminated CoSi2(111) | 4 atomic planes of Ta(110) | Si-terminated CoSi2(111)", "subject": "The electrical resistance and the adhesion of a thin crystalline layer between two conductors, as at the floor of a via in a chip's wiring.", "series": ["Conductors on both sides of 4 atomic planes of Ta(110) (what changes is the conductor, and with it the match of the lattices)", "Liners between two crystals of Si-terminated CoSi2(111) (what changes is the liner, which is one sheet, a film of about 1 nm, or a few such films)"], "method": {"structure": "Plane-wave PAW r²SCAN in our DFT code, at 0 K, with a smooth cutoff centred on 510 eV and no spin–orbit coupling. The slab has 152 atoms and 61 Å², with vacuum beyond it and a dipole correction. Its crystals share one plane lattice, at which each bulk was relaxed along the normal. Each lead's outer planes keep that bulk's spacing, and the upper ones move as one block. The rest was relaxed with 14 k-points in the plane and 0.2 eV of Gaussian smearing, without spin.", "search": "The learned potentials PET-MAD-XS and PET-MAD proposed forms, in 360 relaxations and short anneals. Those varied each crystal's translation and twin, and the number of each lead's atoms at its face (by whole formula units), which come from or go to its bulk. 2 of 2 independent searches ended within 0.01 J/m² of PET-MAD's lowest. r²SCAN relaxed 6 forms, and the lowest that kept both leads' crystals whole is given, whose start PET-MAD had put 0.09 J/m² over its own. The faces, their terminations and orientation, and the repeat were chosen, and not searched. The interfaces were kept sharp, so mixing and reaction weren't tried.", "resistance": "Landauer transmission at zero bias between two semi-infinite perfect crystals, from plane-wave PAW DFT in our DFT code, in r²SCAN, PBEsol and LAK (the meta-GGA of Lebeda, Aschebrock and Kümmel), all on one structure. The junction's potential comes from a slab of 242 atoms, with about 15 Å or more of each crystal, k-points that span 38 Å or more, a Gaussian smearing of 0.1 eV and no search for lower electronic states. Each crystal's potential comes from a bulk run of its own. The plane waves fade out smoothly around 510 eV in r²SCAN, 390 eV in PBEsol and 570 eV in LAK. The conductance per area, G, is averaged over the electrons' energies at 300 K, with the atoms at rest, and is summed over 82 inequivalent k-points in r²SCAN, on a fixed mesh of 16×10. With G₁ and G₂ the perfect crystals' ballistic conductances, the specific resistance is 1/G − (1/G₁ + 1/G₂)/2, a formula that takes the arriving electrons' directions to be randomised. 1 fΩ m² is 10⁻¹⁵ Ω m².", "adhesion": "The work of adhesion parts two materials. A bare lead is left with a perfect, pure face, for which any atoms come from or go to its bulk, and a film stays on its other side. The stack has the same layers from both ends, so only its upper side was parted. Each half keeps the stack's plane lattice, and was shaken and relaxed by r²SCAN, with no search for reconstructions. The energies are single points with 28 k-points and 0.15 eV of smearing, extrapolated to none, each with a search for lower electronic states, which tries other magnetic orders in r²SCAN only. PBEsol and RPBE use r²SCAN's structures, scaled evenly to their own mean volume of the two leads."}, "checks_and_errors": {"resistance": "This method missed its lab check. On sharp joins of 27 pairs of elemental metals, the main method differed from the resistances measured in cold, mostly sputtered multilayers by a factor of 1.8 on average, with 16 too high, and several off by over threefold. A magnet counted by a quarter of the sum of its two spins' resistances. Without the 4 pairs that mix most in those samples the mean factor was 1.6. Where two pairs' measurements differ by over 75%, it ordered them rightly 83% of the time. Through a layer of h-BN it was many orders of magnitude under the one measurement, whose transferred sheet may not have been in clean contact. We found no usable measurement for a conducting liner, a residue or a compound's join. As a second code, SIESTA with TBtrans repeated 88 of our smaller junctions in PBEsol, on the same structures and by the same formula. Of those, 53 had a liner or residue, and 81 were drawn at random. It gave no result on 2 more. It hadn't finished 2 more. Our DFT code's whole resistance differed from SIESTA's by a median 1.9%, and by at most 17%.", "adhesion": "Works of adhesion missed our lab check, on 12 similar pairs, nearly all with Cu. Clean cells at 0 K differed from the measurements, most of which were made hot, by 99% of their size on average (10 too high).", "our_tests_of_these_stacks": "In 12 stacks, longer leads with refined k-points moved the resistance by under 4%, but by 9% through graphene. In eight, denser k-points moved the work by under 1%. Relaxing 4 Å more of each lead moved the work by up to 3%, and the resistance by up to 4% in six joins and by 5, 9 and 21% through three crystalline films. In 11 such stacks drawn at random, a search of twice the effort from another seed found a form over 0.01 J/m² lower once, by 0.08 J/m². The match matters more: Mo(001) | TiN(001) | Mo(001) had about three times the resistance and twice the adhesion with Mo[100] along TiN[110], atom for atom, as with their cube axes aligned, at 8:9 cells. ", "limits": "The film has no vacancies or grain boundaries, and its atoms are at rest, so it lacks a real film's own resistivity, and its resistance needn't rise with its thickness. A real liner is often amorphous, off its formula or oxidised. A small repeat has no widely spaced misfit dislocations, and fixes the crystals' orientation and strain."}, "layers_in_r²SCAN": {"lower CoSi2": {"crystal": "fluorite", "surface_cells": 5, "principal_strains_in_the_plane_percent": [0.5, -0.2], "strain_along_the_normal_percent": -0.1}, "Ta": {"crystal": "bcc", "surface_cells": 8, "principal_strains_in_the_plane_percent": [0.4, -1.0], "height_from_its_lowest_atom_to_its_highest_A": 7.21, "mean_and_largest_distance_of_an_atom_from_its_crystal's_site_A": [0.06, 0.16], "least_angle_between_its_closest_rows_and_those_of_the_crystal_below_deg": 25}, "upper CoSi2": {"crystal": "fluorite", "surface_cells": 5, "principal_strains_in_the_plane_percent": [0.5, -0.2], "strain_along_the_normal_percent": -0.1, "least_angle_between_its_closest_rows_and_those_of_the_crystal_below_deg": 25, "orientation": "the lower lead's"}, "atoms_added_to_the_lower_and_the_upper_lead's_perfect_face": [0, 0]}, "resistance": {"by_method": {"r²SCAN": {"specific_resistance_fOhm_m2": 2.47, "conductance_per_fOhm_m2": 0.2716, "perfect_crystal's_ballistic_conductance_per_fOhm_m2": 0.826, "percent_of_channels_reflected": 67.1, "change_in_the_resistance_on_every_other_k_point_percent": 0.5}, "PBEsol": {"specific_resistance_fOhm_m2": 2.44, "conductance_per_fOhm_m2": 0.2749, "perfect_crystal's_ballistic_conductance_per_fOhm_m2": 0.835, "percent_of_channels_reflected": 67.1, "change_in_the_resistance_on_every_other_k_point_percent": -1.1}, "LAK": {"specific_resistance_fOhm_m2": 2.46, "conductance_per_fOhm_m2": 0.2717, "perfect_crystal's_ballistic_conductance_per_fOhm_m2": 0.82, "percent_of_channels_reflected": 66.9, "change_in_the_resistance_on_every_other_k_point_percent": -0.3}}, "range_across_methods_as_percent_of_their_mean": 1.3, "what_it_adds_to_a_via_of_10_by_10_nm_in_r²SCAN_ohm": 24.7}, "adhesion": {"Ta | upper CoSi2": {"work_of_adhesion_J_m2": {"r²SCAN": 3.84, "PBEsol": 3.91, "RPBE": 3.22}, "work_functions_of_the_parted_faces_in_r²SCAN_eV": {"lower half": 4.85, "upper half": 5.16}}}, "with_copper_for_comparison": {"Cu(111) | 4 atomic planes of Ta(110) | Cu(111)": {"specific_resistance_fOhm_m2": {"r²SCAN": 1.41, "PBEsol": 1.27, "LAK": 1.63}, "work_of_adhesion_J_m2": {"r²SCAN": 3.49, "PBEsol": 3.61, "RPBE": 2.76}}}, "bonds_and_charges_in_r²SCAN": {"lower CoSi2 | Ta": {"spacing_of_the_two_first_layers_A": 2.08, "their_ranges_of_heights_A": [0.17, 0.21], "pairs_of_the_two_materials": {"Si-Ta": {"shortest_A": 2.45, "within_3.07_A": {"per_nm2": 22.8, "mean_A": 2.71}}, "Co-Ta": {"shortest_A": 2.79, "within_3.3_A": {"per_nm2": 16.3, "mean_A": 3.01}}}, "atoms_at_the_interface": {"lower CoSi2": {"Si": {"atoms": 5, "mean_bader_charge_e": 0.01}}, "Ta": {"Ta": {"atoms": 8, "mean_bader_charge_e": 0.28}}}}, "Ta | upper CoSi2": {"spacing_of_the_two_first_layers_A": 2.08, "their_ranges_of_heights_A": [0.21, 0.17], "pairs_of_the_two_materials": {"Ta-Si": {"shortest_A": 2.45, "within_3.07_A": {"per_nm2": 22.8, "mean_A": 2.71}}, "Ta-Co": {"shortest_A": 2.79, "within_3.3_A": {"per_nm2": 16.3, "mean_A": 3.01}}}, "atoms_at_the_interface": {"Ta": {"Ta": {"atoms": 8, "mean_bader_charge_e": 0.28}}, "upper CoSi2": {"Si": {"atoms": 5, "mean_bader_charge_e": 0.01}}}}, "the leads' deeper relaxed planes": {"lower CoSi2": {"Si": {"atoms": 15, "mean_bader_charge_e": 0.55}, "Co": {"atoms": 5, "mean_bader_charge_e": -1.14}}, "upper CoSi2": {"Si": {"atoms": 15, "mean_bader_charge_e": 0.55}, "Co": {"atoms": 5, "mean_bader_charge_e": -1.14}}}, "net_bader_charge_e_per_nm2": {"lower CoSi2": -4.4, "Ta": 8.7, "upper CoSi2": -4.4}}, "structure": {"about": "The relaxed slab. Its first 30 atoms and its next 30 are perfect crystal, which the lower and the upper lead continue.", "cell_A": [[6.5433, 0.0, 0.0], [-3.2717, 9.3802, 0.0], [0.0, 0.0, 47.0]], "atoms_A": [["Si", 0.773, 4.694, 11.093], ["Si", 0.773, 8.446, 11.093], ["Si", 4.044, 2.818, 11.093], ["Si", 4.044, 6.57, 11.093], ["Si", 0.773, 0.942, 11.093], ["Co", -0.323, 2.818, 10.329], ["Co", -0.323, 6.57, 10.329], ["Co", 2.949, 0.942, 10.329], ["Co", 2.949, 4.694, 10.329], ["Co", 2.949, 8.446, 10.329], ["Si", 1.853, 2.818, 9.565], ["Si", 1.853, 6.57, 9.565], ["Si", 5.125, 0.942, 9.565], ["Si", -1.419, 4.694, 9.565], ["Si", -1.419, 8.446, 9.565], ["Si", -0.325, 6.57, 8.027], ["Si", 2.947, 0.942, 8.027], ["Si", 2.947, 4.694, 8.027], ["Si", 2.947, 8.446, 8.027], ["Si", -0.325, 2.818, 8.027], ["Co", -1.421, 4.694, 7.264], ["Co", -1.421, 8.446, 7.264], ["Co", 1.851, 2.818, 7.264], ["Co", 1.851, 6.57, 7.264], ["Co", 5.123, 0.942, 7.264], ["Si", 0.755, 4.694, 6.5], ["Si", 0.755, 8.446, 6.5], ["Si", 4.027, 2.818, 6.5], ["Si", 4.027, 6.57, 6.5], ["Si", 0.755, 0.942, 6.5], ["Si", 4.093, 3.771, 34.271], ["Si", -2.451, 7.523, 34.271], ["Si", 0.821, 1.895, 34.271], ["Si", 0.821, 5.647, 34.271], ["Si", 4.093, 0.019, 34.271], ["Co", 1.917, 3.771, 35.034], ["Co", 1.917, 7.523, 35.034], ["Co", 5.188, 1.895, 35.034], ["Co", -1.355, 5.647, 35.034], ["Co", 1.917, 0.019, 35.034], ["Si", 3.013, 5.647, 35.798], ["Si", 6.284, 0.019, 35.798], ["Si", -0.259, 3.771, 35.798], ["Si", -0.259, 7.523, 35.798], ["Si", 3.013, 1.895, 35.798], ["Si", 5.19, 1.895, 37.336], ["Si", -1.353, 5.647, 37.336], ["Si", 1.919, 0.019, 37.336], ["Si", 1.919, 3.771, 37.336], ["Si", 1.919, 7.523, 37.336], ["Co", 3.015, 1.895, 38.1], ["Co", 3.015, 5.647, 38.1], ["Co", 6.286, 0.019, 38.1], ["Co", -0.257, 3.771, 38.1], ["Co", -0.257, 7.523, 38.1], ["Si", 4.11, 3.771, 38.863], ["Si", -2.433, 7.523, 38.863], ["Si", 0.839, 1.895, 38.863], ["Si", 0.839, 5.647, 38.863], ["Si", 4.11, 0.019, 38.863], ["Ta", 4.863, 3.785, 19.158], ["Ta", 3.278, 1.491, 19.284], ["Ta", -1.523, 8.453, 19.075], ["Ta", 3.266, 6.183, 19.132], ["Ta", 1.594, 3.733, 19.158], ["Ta", -0.01, 1.334, 19.133], ["Ta", 1.539, 8.447, 19.123], ["Ta", 0.002, 6.025, 19.284], ["Ta", -0.024, 3.765, 21.542], ["Ta", 4.908, 1.414, 21.535], ["Ta", -0.011, 8.453, 21.515], ["Ta", -1.667, 6.101, 21.52], ["Ta", 3.242, 3.76, 21.538], ["Ta", 1.604, 1.42, 21.531], ["Ta", 3.259, 8.453, 21.485], ["Ta", 1.633, 6.116, 21.543], ["Ta", 1.607, 3.765, 23.878], ["Ta", -0.009, 1.417, 23.832], ["Ta", 1.624, 8.457, 23.826], ["Ta", -0.01, 6.116, 23.843], ["Ta", 4.877, 3.765, 23.849], ["Ta", 3.23, 1.423, 23.829], ["Ta", -1.653, 8.452, 23.821], ["Ta", 3.233, 6.102, 23.82], ["Ta", 3.328, 3.77, 26.241], ["Ta", 1.604, 1.503, 26.23], ["Ta", 3.272, 8.484, 26.205], ["Ta", 1.601, 6.034, 26.231], ["Ta", -0.154, 3.764, 26.288], ["Ta", 4.86, 1.346, 26.079], ["Ta", 0.003, 8.433, 26.206], ["Ta", -1.679, 6.193, 26.08], ["Si", 1.856, 7.615, 28.236], ["Si", 5.3, 2.123, 28.364], ["Si", -1.246, 5.405, 28.362], ["Si", -1.42, 9.298, 28.234], ["Si", 1.744, 3.765, 28.197], ["Co", -0.314, 7.448, 28.792], ["Co", 3.039, 1.87, 28.666], ["Co", 3.038, 5.662, 28.668], ["Co", 6.23, 0.082, 28.802], ["Co", -0.172, 3.766, 29.249], ["Si", 4.068, 0.023, 29.654], ["Si", 4.05, 3.766, 29.709], ["Si", -2.474, 7.508, 29.654], ["Si", 0.909, 1.837, 29.716], ["Si", 0.908, 5.696, 29.715], ["Si", 3.009, 5.648, 31.16], ["Si", 6.265, 0.022, 31.176], ["Si", -0.279, 3.766, 31.426], ["Si", -0.28, 7.511, 31.172], ["Si", 3.009, 1.885, 31.16], ["Co", 0.851, 5.67, 31.974], ["Co", 4.08, 0.011, 31.922], ["Co", 4.057, 3.766, 31.966], ["Co", -2.462, 7.522, 31.922], ["Co", 0.852, 1.865, 31.975], ["Si", 1.926, 7.546, 32.734], ["Si", 5.18, 1.868, 32.736], ["Si", -1.363, 5.664, 32.736], ["Si", -1.347, 9.368, 32.734], ["Si", 1.915, 3.768, 32.758], ["Si", 2.838, 0.714, 16.999], ["Si", -0.432, 6.812, 17.002], ["Si", -0.258, 2.919, 17.13], ["Si", 3.122, 8.452, 17.167], ["Si", 3.01, 4.603, 17.128], ["Co", 5.099, 0.967, 16.697], ["Co", 1.828, 6.555, 16.696], ["Co", 1.908, 2.755, 16.561], ["Co", -1.506, 8.451, 16.115], ["Co", -1.364, 4.769, 16.571], ["Si", 0.816, 8.452, 15.655], ["Si", 0.796, 4.709, 15.709], ["Si", 0.685, 1.0, 15.647], ["Si", 3.958, 6.521, 15.648], ["Si", 4.069, 2.814, 15.71], ["Si", 1.872, 2.815, 14.187], ["Si", -1.399, 8.451, 13.938], ["Si", -1.398, 4.706, 14.192], ["Si", 5.128, 0.952, 14.204], ["Si", 1.856, 6.569, 14.203], ["Co", 4.057, 2.826, 13.442], ["Co", 0.809, 8.451, 13.398], ["Co", 0.784, 4.696, 13.442], ["Co", 0.741, 0.972, 13.388], ["Co", 4.014, 6.547, 13.389], ["Si", 2.957, 0.968, 12.628], ["Si", -0.315, 6.553, 12.627], ["Si", -0.331, 2.849, 12.63], ["Si", 2.95, 8.45, 12.606], ["Si", 2.94, 4.671, 12.629]]}, "run_times": ["r²SCAN relaxation of a bulk crystal, in our DFT code (3 atoms): 5 s on 8 vCPUs (AMD EPYC).", "r²SCAN relaxation of a bulk crystal, in our DFT code (1 atoms): 7 s on 16 vCPUs (AMD EPYC).", "r²SCAN relaxation of the bulk crystals on their common plane lattice, in our DFT code (3 atoms): 87 s on 16 vCPUs (AMD EPYC).", "search for the stack's forms with the learned potentials PET-MAD-XS and PET-MAD, 2 runs (152 atoms): 829 to 979 s each on 16 vCPUs (AMD EPYC).", "r²SCAN relaxation of the stack, in our DFT code, 6 runs (152 to 155 atoms): 29 to 63 s each on one H200.", "r²SCAN single point of a strained bulk crystal, in our DFT code (3 atoms): 65 s on 16 vCPUs (AMD EPYC).", "r²SCAN single point, in our DFT code, 3 runs (60 to 152 atoms): 25 to 91 s each on one H200.", "r²SCAN relaxation of one of the parted halves, in our DFT code, 2 runs (60 to 92 atoms): 9 to 19 s each on one H200.", "PBEsol relaxation of a bulk crystal, in our DFT code (3 atoms): 8 s on 8 vCPUs (AMD EPYC).", "PBEsol single point, in our DFT code, 3 runs (60 to 152 atoms): 16 to 64 s each on one H200.", "RPBE relaxation of a bulk crystal, in our DFT code (3 atoms): 11 s on 8 vCPUs (AMD EPYC).", "RPBE single point, in our DFT code, 3 runs (60 to 152 atoms): 18 to 55 s each on one H200.", "r²SCAN transmission in our DFT code (242 atoms): 84 s on one H200.", "PBEsol transmission in our DFT code (242 atoms): 62 s on one H200.", "LAK transmission in our DFT code (242 atoms): 105 s on one H200."]}